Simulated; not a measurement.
{"formula": "IrSeCl", "space_group": "P3m1", "property": "orbital make-up of the electronic states", "method": {"name": "r²SCAN+rVV10, with Löwdin's projections of the states", "program": "our DFT code", "known_error": "In our tests on 61 crystals, our DFT code and VASP agreed within 0.05 eV on a centre and 1 point on a share nine times in ten, but another choice of orbitals often changes a share by 10 to 60% of itself, and typically moves a centre by 0.1 eV, or by 0.3 for an early metal's d and 0.7 for a metal's p."}, "notes": ["Our DFT code projects the states on free atoms' orbitals, made orthogonal by Löwdin's method, and our own script averages over energy, so counts and shares are approximate.", "A shell's centre is the mean energy of the middle 80% of its filled states, over all its element's atoms, and its marks are the means around their 10% and 90% points. Its count includes its share of the bonds, so a formally empty shell has one too.", "Energies are from the valence-band top, and states are counted down to −12 eV, or −17 for Se 4p and Cl 3p. A shell may have gaps between its marks, so its centre is a mean and needn't be a level. Weight in a distant band can pull a mark far out, and the centre too.", "The shares of the highest filled and the lowest empty state are means over any states that are degenerate with them. Those within 0.3 eV can differ, since a flatter band nearby can outweigh that state.", "The rest of the states lies in shells that aren't named, such as most elements' outer s, or in no orbital, as between the atoms. Most metals' empty p shells aren't projected on, so their neighbours' counts and shares take in part of that weight.", "These states are calculated without spin–orbit coupling, which would split Ir 5d and Se 4p.", "The remaining notes are on the crystal's structure and ground state.", "In our tests on compounds of Rh, Ir, Pd, Pt or Au with oxygen or a halogen, the gap in r²SCAN+rVV10 was typically 30 to 50% narrower than HSE06's, which may itself be too wide.", "With spin–orbit coupling a gap in r²SCAN+rVV10 is usually too narrow, so it needn't be nearer the real one than the gap without."], "structure": {"cell": {"a": 3.564, "c": 5.739}, "sites": [["Ir", "1a", 0, 0, 0], ["Se", "1b", "1/3", "2/3", 0.2178], ["Cl", "1c", "2/3", "1/3", 0.7426]], "relaxed_in": "r²SCAN+rVV10", "starting_structure": "a calculated one from the Alexandria database"}, "values": {"filled_shells": {"Ir 5d": {"electrons_per_atom": 7.7, "centre_eV": -2.35, "lower_mark_eV": -5.5, "upper_mark_eV": -0.5}, "Se 4p": {"electrons_per_atom": 4.1, "centre_eV": -3.87, "lower_mark_eV": -6.1, "upper_mark_eV": -1.0}, "Cl 3p": {"electrons_per_atom": 5.4, "centre_eV": -4.53, "lower_mark_eV": -6.2, "upper_mark_eV": -1.6}}, "shares_within_0.3_eV_of_the_valence_band_top_percent": {"Ir 5d": 57, "Se 4p": 22, "Cl 3p": 15, "the rest": 5}, "shares_within_0.3_eV_of_the_conduction_band_bottom_percent": {"Ir 5d": 52, "Se 4p": 31, "Cl 3p": 7, "the rest": 9}, "shares_of_the_highest_filled_state_percent": {"Ir 5d": 56, "Se 4p": 20, "Cl 3p": 19, "the rest": 5}, "shares_of_the_lowest_empty_state_percent": {"Ir 5d": 56, "Se 4p": 30, "Cl 3p": 4, "the rest": 10}}, "ground_state": {"method": "r²SCAN+rVV10", "program": "our DFT code", "energy_above_hull_meV_per_atom": 28, "magnetic_order": "none"}, "run_times": {"this_property": ["Our DFT code, r²SCAN+rVV10 single point with density of states (3 atoms, 320 k-points, 3,240-point k-mesh for the density of states): 15 s on 4 vCPUs (AMD EPYC)."]}}